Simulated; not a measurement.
{"step": "CH2NH2* → CHNH2* + H*", "face": "W(110)", "about": "Part of a network of reactions for the thermal atomic layer deposition of W on itself. The slab was cut from the crystal at rev-vdW-DF2's lattice (a = 3.172 Å), and is 6.7 Å thick, with its lowest 50% of atoms held. In rev-vdW-DF2's tests of this slab with Cl, CO and an adatom, a finer k-mesh than the energies' moved an energy of adsorption by up to 0.04 eV (2.1%), a wider cell (where the site was the same) by 0.010 eV (0.5%), and more held layers by 0.02 eV (0.8%), where the percentages are of those energies' mean size.", "method": "Plane-wave PAW DFT in our DFT code. rev-vdW-DF2 made the structures and vibrations, from starts that learned potentials proposed, and r²SCAN+rVV10, optB88-vdW and RPBE are single points on those structures. optB88-vdW is close kin to rev-vdW-DF2, so their agreement shows little, and RPBE has no dispersion, so it binds large fragments too weakly. A star marks what is adsorbed. Each fragment is alone in its cell on a clean face, where a film that grows is crowded and rough. Energies are electronic, with no zero-point energy unless they say so. The slab is W64, with its lowest 32 atoms held, in a cell of 1.14 nm² by 22.5 Å, with a dipole correction. Its k-mesh is 3×3 for structures and 3×3 for energies, which are extrapolated from a Gaussian smearing of 0.2 eV. Each energy had a search for lower electronic states. rev-vdW-DF2's also tested for a magnet, and the other methods have spin only where it found one. Wavenumbers are with the slab held still, so by the reduced mass the stretch of a bond to one of its atoms is too low, by up to about half where that atom is much the lighter. Reactants and products are each at their lowest found, and apart, from runs that aren't among those timed here. Atoms count as bonded within 1.22 times the sum of their covalent radii plus 0.1 Å, and hollows of different stacking aren't told apart.", "search": "The learned potential PET-MAD began 18 scans and 40 guesses with the bonds half made, and refined the lowest, which it also tried at 24 other places. Another learned potential climbed from 32 copies of the lowest tops. DFT tried 4 of the lowest paths, and a lower one may exist. Moves between sites and conformers are taken to be faster than the step. One calculator jumped between all these structures, which is the likely cause of any warning on its trajectory's energy.", "known_errors": ["Against 15 barriers of small molecules on Ru, Rh, Ir and NiAl, derived from measurements (three are those of functionals that match molecular beams, one of them RPBE), the mean absolute error was 0.41 eV (46% of the mean size) in rev-vdW-DF2, 0.50 (55%) in r²SCAN+rVV10, 0.35 (39%) in optB88-vdW and 0.16 (18%) in RPBE. On average rev-vdW-DF2 put the 7 from the gas 0.56 eV (77%) too low, the 5 splittings on the surface 0.29 eV (31%) too low and the 3 recombinations 0.28 eV (22%) too high. In rev-vdW-DF2, 29 differences between them of over 0.2 eV (0.87 on average) were 58% off, and 86% had the right sign. So rev-vdW-DF2 missed our pass mark (0.2 eV and 25%, with differences under 50% off and 85% right in sign). RPBE met it. Trends between faces are barely tested. No measured case had a halogen, a precursor or a large ligand, or was on Mo or a silicide.", "A random 162 steps were searched again on PET-MAD alone, about three times as hard and from another seed. In rev-vdW-DF2 its top was over 0.1 eV lower (about 14% of a typical barrier) in 24, and that much higher in 11. Only 10 of the lower ones were converged saddles that lead to the products, and those were at most 0.5 eV lower.", "As a test of the program alone, VASP made r²SCAN+rVV10 single points on the same structures for 1099 steps of smaller fragments without spin. Its barriers differed from our DFT code's by a mean 0.004 eV (0.6% of their mean size), and by at most 0.03."], "outcome": "The top is a saddle that was converged on DFT's forces, with a negative curvature along its mode. DFT relaxations from its two sides gave the structures before and after it. Those could stop at 0.05 eV/Å, so either may be a shelf and no true minimum.", "top_above_the_reactants_eV": {"rev-vdW-DF2": 0.53, "r²SCAN+rVV10": 0.56, "optB88-vdW": 0.56, "RPBE": 0.56, "range": "0.03 eV, 5% of their mean size (0.03 eV without RPBE)"}, "reaction_energy_eV": {"rev-vdW-DF2": -0.42, "r²SCAN+rVV10": -0.55, "optB88-vdW": -0.35, "RPBE": -0.39, "range": "0.20 eV, 47% of their mean size (0.20 eV without RPBE)", "signs": "agree"}, "rates": {"about": "By transition-state theory, at kT/h over the highest in free energy of the top and the two sides, with no tunnelling, diffusion or count of equivalent paths. Where two fragments meet, a constant is per site, and is to be multiplied by both coverages. The adsorbate's atoms vibrate harmonically on a rigid slab, with imaginary modes and those under 50 cm⁻¹ raised to that, which understates the entropy of what is loosely bound.", "°C": [200, 300, 400], "forward": {"rev-vdW-DF2_zero_point_change_to_the_top_eV": -0.12, "rev-vdW-DF2_prefactor_over_the_top_at_300_°C_per_s": "5.7e+12", "log10_rate_constant_per_s": {"rev-vdW-DF2": [8.4, 9.2, 9.8], "r²SCAN+rVV10": [8.1, 9.0, 9.6], "optB88-vdW": [8.0, 8.9, 9.5], "RPBE": [8.1, 9.0, 9.6], "range": [0.4, 0.3, 0.3], "range_without_RPBE": [0.4, 0.3, 0.3]}}, "backward": {"rev-vdW-DF2_zero_point_change_to_the_top_eV": 0.01, "rev-vdW-DF2_prefactor_over_the_top_at_300_°C_per_s": "1.1e+13", "log10_rate_constant_per_s": {"rev-vdW-DF2": [2.7, 4.6, 5.9], "r²SCAN+rVV10": [1.1, 3.2, 4.7], "optB88-vdW": [3.1, 4.9, 6.1], "RPBE": [2.8, 4.6, 5.9], "range": [2.0, 1.7, 1.4], "range_without_RPBE": [2.0, 1.7, 1.4]}}}, "in_rev-vdW-DF2": {"apart": {"CH2NH2*": "C to 2 W; N to 1 W", "CHNH2*": "C to 3 W; H to 1 W; N to 1 W", "H*": "H to 3 W"}, "along_the_path": {"before": {"eV_against_the_top_on_the_structures_mesh": -0.53, "parting_C1–H3_Å": 1.13, "bonded": "C to 2 W; N to 1 W"}, "top": {"eV_against_the_top_on_the_structures_mesh": 0.0, "parting_C1–H3_Å": 1.56, "bonded": "C to 2 W; H to 1 W; N to 1 W"}, "after": {"eV_against_the_top_on_the_structures_mesh": -0.92, "parting_C1–H3_Å": 2.77, "bonded": "C to 3 W; H to 1 W; H to 3 W; N to 1 W"}}, "at_the_top": {"bonds_to_the_slab_Å": {"C1–W(s)": [2.17, 2.34], "H3–W(s)": [1.81], "N4–W(s)": [2.22]}, "own_bonds_Å": {"C1–H2": 1.1, "C1–N4": 1.5, "N4–H5": 1.02, "N4–H6": 1.03}, "bader_charge_e": -0.71, "bader_charges_e": {"C1": -0.26, "H2": 0.04, "H3": -0.19, "N4": -1.05, "H5": 0.38, "H6": 0.36}, "work_function_eV": {"clean": 5.02, "with_it": 4.37}, "d_band_centre_of_the_bonded_atoms_when_clean_eV": 0.0, "largest_move_of_a_slab_atom_Å": 0.09, "wavenumbers_cm-1": "1065i 166 206 300 404 491 613 700 771 883 970 1104 1193 1538 1763 2941 3257 3391", "structure_Å": "C1 0.00 0.00 1.79; H2 0.63 0.23 2.66; H3 -0.87 1.28 1.63; N4 -1.27 -0.70 2.17; H5 -1.06 -1.57 2.67; H6 -1.92 -0.14 2.74; W(s) -0.02 1.57 0.06; W(s) 0.93 -0.98 0.08; W(s) -1.90 -1.03 0.06"}}, "run_times": ["a search for a fragment's poses with the learned potential PET-MAD (70 atoms): 121 s on 16 vCPUs (AMD EPYC).", "a search for a step's saddles with the learned potential PET-MAD (70 atoms): 662 s on 16 vCPUs (Intel Xeon).", "rev-vdW-DF2 search for a saddle and its ends in our DFT code, with the learned potential PET-MAD choosing the steps, 2 runs (70 atoms): 616 to 1,404 s each on 16 vCPUs (AMD EPYC).", "rev-vdW-DF2 relaxation of a slab in our DFT code (64 atoms): 78 s on 16 vCPUs (Intel Xeon).", "rev-vdW-DF2 single point on a slab in our DFT code, with a search for lower electronic states, 3 runs (64 to 70 atoms): 35 to 529 s each on 16 vCPUs (AMD EPYC).", "r²SCAN+rVV10 single point on a slab in our DFT code, with a search for lower electronic states, 2 runs (64 to 70 atoms): 196 to 372 s each on 16 vCPUs (Intel Xeon).", "optB88-vdW single point on a slab in our DFT code, with a search for lower electronic states, 2 runs (64 to 70 atoms): 75 to 102 s each on 16 vCPUs (AMD EPYC, Intel Xeon).", "RPBE single point on a slab in our DFT code, with a search for lower electronic states, 2 runs (64 to 70 atoms): 36 to 41 s each on 16 vCPUs (AMD EPYC).", "searches for saddles and their ends with a learned potential, and not DFT (70 atoms): 8 s on one shared H100.", "rev-vdW-DF2 force constants of an adsorbate by finite differences in our DFT code (70 atoms): 840 s on 16 vCPUs (AMD EPYC)."]}